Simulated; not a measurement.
{"formula": "YV6Sn2Ge4", "space_group": "P6/mmm", "property": "Mössbauer parameters", "of": {"nucleus": "119Sn"}, "method": {"name": "r²SCAN", "program": "dft", "known_error": "In our tests its isomer shifts missed 27 measured ones by 0.12 mm/s on average, and its splittings were typically a quarter off, and too large for tin(II)."}, "notes": ["The parameters are for atoms at rest. Velocities are for the γ ray of 23.87 keV. The splitting has the sign of eQVzz, for the excited level's tabulated quadrupole moment Q of −132 mb (Stone, IAEA, INDC(NDS)-0833, 2021).", "The isomer shift is against CaSnO₃ or SnO₂, from the density at the nucleus by a straight line that is fitted to the measured shifts of 27 sites. How well it ranks similar crystals hasn't been tested.", "Spin–orbit coupling is left out, which can move the gradients at and beside Sn. In our tests it moved some heavy elements' by next to nothing, and Bi's in Bi₂Se₃ by over half.", "The remaining notes are on the crystal's structure and ground state.", "r²SCAN puts grey tin, the reference for Sn, about 0.1 eV per atom too far below white tin, the metal (against the real difference in Mehl et al., arXiv:2010.07168). So a metal's formation energy can be about 0.1 eV too high for each Sn atom, as our fit to measured intermetallics also finds, with a wide scatter. That changes its energy above the hull only where elemental Sn is a competing phase."], "structure": {"cell": {"a": 5.248, "c": 8.977}, "sites": [["Y", "1a", 0, 0, 0], ["V", "6i", 0.5, 0, 0.239], ["Sn", "2d", "1/3", "2/3", 0.5], ["Ge", "2c", "1/3", "2/3", 0], ["Ge", "2e", 0, 0, 0.311]], "relaxed_in": "r²SCAN", "starting_structure": "a calculated one from the Open Quantum Materials Database"}, "values": {"sites": {"Sn": {"isomer_shift_mm_per_s": 1.9, "quadrupole_splitting_mm_per_s": 2.02, "Vzz_1e21_V_per_m2": -24.4, "asymmetry": 0, "Vzz_axis": "along c"}}}, "ground_state": {"method": "r²SCAN", "program": "dft", "energy_above_hull_meV_per_atom": 71, "magnetic_order": "none"}, "notes_on_the_results": {"notes": ["By Löwdin's projections, Sn's valence shell holds 1.40 s and 2.81 p electrons, of which the p orbital along the axis of Vzz holds 1.13 electrons, and the two across it 0.84 each on average. These counts move charge from anions to cations, so they compare only between sites with like neighbours, and to about 0.03 electron. In our tests such counts followed large changes of a gradient, but not always those of about 10%. In a few test crystals an s electron was worth about +3.6 mm/s of shift, and a p electron −0.4."]}, "run_times": {"this_property": ["r²SCAN single point with electric field gradients (13 atoms, 1,008 k-points): 7 s on 16 vCPUs (Intel Xeon).", "r²SCAN single point with electric field gradients (13 atoms, 600 k-points): 40 s on 4 vCPUs (Intel Xeon).", "r²SCAN single point (13 atoms, 600 k-points): 56 s on 4 vCPUs (Intel Xeon).", "Together these used 8.3 vCPU-minutes."]}}